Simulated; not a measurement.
{"formula": "C14H4Br10", "space_group": "P-1", "property": "effective masses", "method": {"name": "r²SCAN+rVV10 without spin–orbit coupling or phonons, as the bare bands' conductivity masses, averaged over each edge's carriers at 300 K", "program": "The DFT code and BoltzTraP2 26.3.1", "known_error": "We have no test on crystals of molecules, whose masses depend strongly on the functional, and whose real carriers often hop as small polarons."}, "notes": ["A carrier's mass is the harmonic mean over directions.", "The distance to the next band is the least at one k-point, among the states within 0.1 eV of the edge.", "Coordinates of k are in the reciprocal axes of the conventional cell.", "The remaining notes are on the crystal's structure and ground state.", "In a crystal of molecules, the gap in r²SCAN+rVV10 was typically 35 to 45% narrower than by G₀W₀ in our tests."], "structure": {"cell": {"a": 7.646, "b": 7.891, "c": 9.04, "alpha": 94.2, "beta": 106.74, "gamma": 111.52}, "sites": [["C", "2i", 0.0525, 0.4332, -0.0017], ["C", "2i", 0.0903, 0.7659, 0.0775], ["C", "2i", 0.1432, 0.8367, 0.2384], ["C", "2i", 0.174, 0.892, 0.9897], ["C", "2i", 0.2673, 0.0229, 0.3083], ["C", "2i", 0.3004, 0.0782, 0.057], ["C", "2i", 0.3459, 0.1447, 0.2168], ["H", "2i", 0.1392, 0.4377, 0.119], ["H", "2i", 0.1569, 0.4813, 0.9344], ["Br", "2i", 0.0403, 0.6749, 0.3655], ["Br", "2i", 0.1161, 0.8088, 0.7733], ["Br", "2i", 0.3224, 0.1102, 0.5228], ["Br", "2i", 0.4063, 0.2431, 0.9334], ["Br", "2i", 0.4922, 0.6032, 0.6908]], "relaxed_in": "r²SCAN+rVV10", "starting_structure": "a measured one from the Crystallography Open Database"}, "values": {"electron_mass_mₑ": 0.7, "electron_masses_by_direction_mₑ": {"at 13° from [11−1]": 0.39, "at 20° from [111]": 0.64, "at 18° from a": 6.0}, "electron_density_of_states_mass_mₑ": 1.1, "effective_density_of_conduction_states_at_300_K_per_cm3": 2.8e+19, "conduction_bottom_at": "Γ", "distance_to_the_next_conduction_band_eV": 0.39, "hole_mass_mₑ": 2.0, "hole_masses_by_direction_mₑ": {"at 9° from c": 1.0, "at 25° from a": 2.4, "at 5° from the normal to the ac plane": 11}, "hole_density_of_states_mass_mₑ": 2.6, "effective_density_of_valence_states_at_300_K_per_cm3": 1.1e+20, "valence_top_at": "zone-boundary point k = (0.5, −0.5, 0)", "distance_to_the_next_valence_band_eV": 0.14}, "ground_state": {"method": "r²SCAN+rVV10", "program": "dft", "energy_above_hull_meV_per_atom": 210, "magnetic_order": "none"}, "run_times": {"this_property": ["r²SCAN+rVV10 single point with band energies, 5 runs (28 atoms, 3×3×3 k-mesh): from 11 s (bands at 61 k-points) to 34 s (bands at 320 k-points) on 16 vCPUs (AMD EPYC), summing to 1.9 min.", "BoltzTraP2, band interpolation and Boltzmann transport (28 atoms, 6 bands, 577 irreducible k-points): 5 s on 4 vCPUs (AMD EPYC).", "Together these used 30 vCPU-minutes."]}}